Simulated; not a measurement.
{"formula": "Tl2F3", "space_group": "C2/m", "property": "band gap", "method": {"name": "HSE06, without phonons or spin–orbit coupling, but for the values that name the coupling", "program": "dft", "known_error": "In our tests on 150 semiconductors to which it gave 1 to 4 eV, HSE06 missed the measured gap by 0.3 eV on average, and was up to about 1 eV too narrow in ionic ones."}, "notes": ["HSE06's band edges were sought on its k-mesh, at points where the ground state's bands lie at or near their edges, and where its own levels pointed to a narrower gap. So a place that symmetry doesn't fix is usually taken from those bands, and is only rough.", "The change that spin–orbit coupling makes to the gap is from HSE06 made self-consistent with it.", "Coordinates of k are in the reciprocal axes of the conventional cell."], "values": {"band_gap_eV": 2.33, "gap_type": "indirect", "valence_top_at": "zone-boundary point k = (1, 0, 0)", "conduction_bottom_at": "zone-boundary point k = (1, 0, −0.5)", "least_direct_gap_eV": 2.85, "least_direct_gap_at": "near k = (0.43, 0, 0.4)", "band_gap_with_spin_orbit_eV": 2.35, "least_direct_gap_with_spin_orbit_eV": 2.87}, "structure": {"cell": {"a": 16.141, "b": 4.527, "c": 5.501, "beta": 99.14}, "sites": [["Tl", "4i", 0.05, 0, 0.3263], ["Tl", "4i", 0.3035, 0, 0.2439], ["F", "4i", 0.0852, 0, 0.971], ["F", "4i", 0.1864, 0, 0.506], ["F", "4i", 0.4152, 0, 0.6556]], "relaxed_in": "r²SCAN", "starting_structure": "a calculated one from the Alexandria database"}, "ground_state": {"method": "r²SCAN", "program": "dft", "energy_above_hull_meV_per_atom": 59, "band_gap_eV": 1.76, "band_gap_with_spin_orbit_eV": 1.77, "magnetic_order": "none"}, "run_times": {"this_property": ["HSE06 single point with band energies, 2 runs (10 atoms): 6 s (25 k-points, bands at 3 k-points) and 20 s (48 k-points, bands at 4 k-points) on 16 vCPUs.", "HSE06+SOC single point with band energies (10 atoms, 25 k-points, bands at 3 k-points): 26 s on 16 vCPUs (AMD EPYC).", "Together these used 14 vCPU-minutes."]}}